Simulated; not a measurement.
{"formula": "Ba2MnP2", "space_group": "Ibam", "property": "refractive index and optical absorption", "method": {"name": "r²SCAN+rVV10 by independent particles, moved to HSE06's gap, without excitons, local fields, phonons or spin–orbit coupling", "program": "dft", "known_error": "We have no test on magnets, and in our tests on 54 other crystals with direct gaps over 1.2 eV, it missed the refractive index measured below the gap by 3% on average."}, "notes": ["In a magnet one shift for all transitions is crude, and those within an ion's own shell, which colour many such crystals, are missing.", "The onsets share the error of HSE06's gap. In our tests on 44 magnetic insulators of 3d metals, HSE06 missed the measured gap, mostly an edge of absorption, by 0.7 eV on average, and was usually too wide.", "The remaining notes are on the crystal's structure and ground state.", "Without a U, the gap in r²SCAN+rVV10 of a compound with moments on an open d shell can be several times too narrow.", "r²SCAN+rVV10 can choose the wrong magnetic order, or give one to a crystal that really has none."], "caution": "Some of these results are doubtful; see the notes after them.", "structure": {"cell": {"a": 6.87, "b": 13.13, "c": 6.275}, "sites": [["Ba", "8j", 0.1806, 0.357, 0], ["Mn", "4a", 0, 0, 0.25], ["P", "8j", 0.1981, 0.1041, 0]], "relaxed_in": "r²SCAN+rVV10", "starting_structure": "a calculated one from the Alexandria database"}, "values": {"refractive_index_at_long_wavelengths": 2.99, "electronic_permittivity": 8.95, "refractive_index_at_589_nm": 3.46, "refractive_index_at_589_nm_by_polarisation": {"along a": 3.19, "along b": 3.06, "along c": 4.06}, "birefringence_at_long_wavelengths": 0.271, "birefringence_at_589_nm": 0.985, "abbe_number": null, "onset_of_direct_absorption_at_1_per_μm_eV": 1.46, "onset_above_band_gap_eV": 0.2, "onset_of_direct_absorption_at_10_per_μm_eV": 1.87, "direct_absorption_at_589_nm_per_μm": 20, "efficiency_of_an_ideal_solar_cell_0.5_μm_thick_by_direct_absorption_percent": 28.7}, "ground_state": {"method": "r²SCAN+rVV10", "program": "dft", "energy_above_hull_meV_per_atom": 2, "magnetic_order": "antiferromagnetic"}, "notes_on_the_results": {"notes": ["Every transition is moved up by 0.37 eV, which makes the least direct gap 1.26 eV, as in HSE06. That is also its band gap.", "The transition across r²SCAN+rVV10's least direct gap is weak: its Kane energy 2|p|²/m is 0.47 eV, as a mean over polarisations (0.00 along a, 0.00 along b and 1.4 along c). The first transition at that point whose mean Kane energy is 1 eV or more lies 1.44 eV higher.", "Some polarisation reaches 1 per μm at 1.29 eV, and at 1.67 eV all of them do, a spread of 0.38 eV. By axis, it is first reached at 1.52 eV along a, 1.67 eV along b and 1.29 eV along c.", "Up to 8 eV, the mean ε₂, smoothed by 0.1 eV, has a peak of 9.5 at 3.3 eV.", "Light of 589 nm lies above the direct gap, so the index there is the real part of a complex one, which we haven't tested and which can change fast with the wavelength. The mean index doesn't rise from 656 nm to 486, where it is 3.96 and 3.30, so it has no Abbe number.", "Sunlight (AM1.5G) offers 37.1 mA/cm² above the band gap of 1.26 eV, of which a film 500 nm thick on a mirror, with no reflection at its front, absorbs 32.5. With only the radiative loss of a perfect absorber with that gap, a film's efficiency would be 28.7%.", "The order of its spins splits polarisations that the given structure makes alike, so the spread of the onsets is unsure, and the birefringence may owe something to that order."]}, "run_times": {"this_property": ["HSE06 single point with band energies (20 atoms, 25 k-points, bands at 8 k-points, spin-polarised): 39 s on 32 vCPUs (AMD EPYC).", "HSE06 single point (20 atoms, 25 k-points, spin-polarised): 31 s on 32 vCPUs (AMD EPYC).", "r²SCAN+rVV10 single point with independent-particle optics (20 atoms, 100 k-points, 251 bands, k·p interpolation between the k-points, spin-polarised): 2.8 min on 16 vCPUs (AMD EPYC).", "r²SCAN+rVV10 single point with independent-particle optics (20 atoms, 100 k-points, 1 k-point for the optics, 91 empty bands, spin-polarised): 56 s on 16 vCPUs (AMD EPYC).", "Together these used 97 vCPU-minutes."]}}